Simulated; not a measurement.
{"formula": "BaLaAuSe3", "space_group": "P2_1/m", "property": "relaxed structure and formation energy", "method": {"name": "r²SCAN+rVV10", "program": "dft"}, "notes": ["The values with spin–orbit coupling rest on a further run, with no atom moved. All the others leave it out.", "The hull is built from a list of measured and predicted phases of these elements, in the same method. Most of those were relaxed by a learned potential and then loosely by DFT, which in a few left the potential's cell as it was.", "In our tests the cohesive energies of 22 transition metals missed by 0.4 eV per atom on average, and a compound carries its elements' errors in proportion.", "A label such as Se1 counts that element's sites, in the structure's order.", "The formation energy is relative to bcc Ba, double hcp La, fcc Au and trigonal Se."], "caution": "Some of these results are doubtful; see the notes after them.", "values": {"formation_energy_eV_per_atom": -1.767, "energy_above_hull_meV_per_atom": 53, "cohesive_energy_eV_per_atom": 4.83, "band_gap_eV": 0.98, "gap_is_direct": false, "least_direct_gap_eV": 1.0, "density_g_per_cm3": 6.65, "volume_Å3_per_atom": 29.54, "magnetic_order": "none", "formation_energy_with_spin_orbit_eV_per_atom": -1.762, "band_gap_with_spin_orbit_eV": 0.94, "least_direct_gap_with_spin_orbit_eV": 0.96, "dimensions_of_bonding": 3, "is_polar": false, "nearest_neighbours_Å": {"Au–Se": 2.66, "La–Se": 2.96, "Ba–Se": 3.29}, "neighbours": {"Ba": "7 Se at 3.29 to 3.45 Å", "La": "6 Se (1 at 2.96, 4 at 3.02 and 1 at 3.04 Å) and 2 Au at 3.44 Å [LaSe₆ octahedron, angles 85 to 96°]", "Au": "4 Se (1 at 2.66, 2 at 2.69 and 1 at 2.93 Å), 2 Au at 3.00 Å and 2 La at 3.44 Å [AuSe₄ tetrahedron, uneven bonds, angles 94 to 116°]", "Se1": "1 Au at 2.66 Å, 2 La at 3.02 Å and 3 Ba (2 at 3.32 and 1 at 3.45 Å)", "Se2": "3 La (2 at 3.02 and 1 at 3.04 Å) and 2 Ba at 3.29 Å", "Se3": "3 Au (2 at 2.69 and 1 at 2.93 Å), 1 La at 2.96 Å and 2 Ba at 3.30 Å"}, "shortest_distances_of_other_pairs_Å": {"Ba–Au": 3.59}, "lowest_mixture_of_other_formulas": [{"formula": "LaSe2", "space_group": "P2_1/c", "share_of_atoms": 0.5, "formation_energy_eV_per_atom": -2.043, "structure_is_from": "the Materials Project"}, {"formula": "BaSe", "space_group": "Fm-3m", "share_of_atoms": 0.333, "formation_energy_eV_per_atom": -2.395, "structure_is_from": "the Materials Project"}, {"formula": "Au", "share_of_atoms": 0.167}], "energy_above_that_mixture_meV_per_atom": 53}, "structure": {"cell": {"a": 8.909, "b": 4.311, "c": 9.506, "beta": 103.89}, "sites": [["Ba", "2e", 0.1907, 0.25, 0.2395], ["La", "2e", 0.6766, 0.25, 0.1694], ["Au", "2e", 0.0975, 0.25, 0.5863], ["Se", "2e", 0.0977, 0.25, 0.8658], ["Se", "2e", 0.5629, 0.25, 0.8409], ["Se", "2e", 0.7598, 0.25, 0.4899]], "relaxed_in": "r²SCAN+rVV10", "before_relaxation": {"source": "a calculated one from the Open Quantum Materials Database", "space_group": "P2_1/m", "cell": {"a": 8.401, "b": 4.308, "c": 10.249, "beta": 105.93}, "sites": [["Ba", "2e", 0.2476, 0.25, 0.2923], ["La", "2e", 0.6995, 0.25, 0.1562], ["Au", "2e", 0.0907, 0.25, 0.5993], ["Se", "2e", 0.0511, 0.25, 0.8459], ["Se", "2e", 0.5574, 0.25, 0.8527], ["Se", "2e", 0.7322, 0.25, 0.4557]]}}, "notes_on_the_results": {"notes": ["DFT reaches this structure both by itself and after a learned potential has taken the relaxation's first steps. No distortion of lower symmetry was looked for, except any that an order of spins or orbitals brings, so the crystal may be unstable against one.", "The crystal's relaxation moved far from the starting structure.", "Through its 7 Se, Ba shares faces with 2 Ba, edges with 2 Ba, 4 La and 3 Au, and corners with 6 La and 3 Au. Through its 6 Se, La shares edges with 4 Ba, 4 La and 2 Au, and corners with 6 Ba and 1 Au. Through its 4 Se, Au shares edges with 3 Ba, 2 La and 2 Au, and corners with 3 Ba, 1 La and 2 Au (Au–Se–Au 107°).", "Another structure of this formula, one built by analogy with a form of BaGdAuSe₃, in space group Cmcm, lies 44 meV per atom below the crystal. That structure has a formation energy of −1.811 eV per atom and 28.2 Å³ per atom, and is listed with 12 atoms in its primitive cell. On its own mesh of k-points, that structure's gap is 1.7 eV in r²SCAN+rVV10.", "No moments survive from a start with parallel spins.", "The band gap is indirect, from Γ to the zone-boundary point k = (0, 0, 0.5). The least direct gap lies at the zone-boundary point k = (0, 0, 0.5). Here k is in the reciprocal axes of the conventional cell.", "At its size, the gap in r²SCAN+rVV10 is typically 20 to 40% too narrow, by our tests, and can be under half the real one."], "on_the_method": {"known_error": "On compounds with a large volume per atom in our tests, it missed measured formation enthalpies by 0.06 eV per atom and volumes by 1.7% on average. Its competing phases and elements may have used any of our builds. Put on one zero, their energies agreed within 0.13 meV per atom in nine of ten, but about one magnetic run in fifty ended in another state."}}, "run_times": {"relaxation_and_ground_state": ["The learned potential PET-MAD, first guess at the structure, which DFT may not use (12 atoms): 16 s on 4 vCPUs (AMD EPYC).", "r²SCAN+rVV10 single point, 3 runs (12 atoms): from 28 s (36 k-points) to 37 s (24 k-points, spin-polarised) on 4 vCPUs (Intel Xeon), summing to 1.7 min.", "r²SCAN+rVV10 single point, 2 runs (12 atoms): 11 s (128 k-points) and 15 s (100 k-points) on 16 vCPUs (Intel Xeon).", "r²SCAN+rVV10 relaxation, 3 runs (12 atoms): from 5 s (24 k-points, 2 steps) to 12 s (48 k-points, 7 steps) on 16 vCPUs (AMD EPYC), summing to 28 s.", "r²SCAN+rVV10 single point with band energies, 2 runs (12 atoms, 72 k-points): 16 s (bands at 21 k-points) and 24 s (bands at 135 k-points) on 16 vCPUs (Intel Xeon).", "r²SCAN+rVV10+SOC single point with band energies (12 atoms, 36 k-points, bands at 12 k-points): 18 s on 16 vCPUs (AMD EPYC).", "Together these used 38 vCPU-minutes."]}}